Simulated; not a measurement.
{"formula": "BaBe2Si2O7", "space_group": "Pmn2_1", "property": "point defect", "of": {"defect": "interstitial H"}, "method": {"name": "r²SCAN supercell at one k-point, searched from several starting structures in PBEsol, corrected for its size, and set against HSE06's band edges", "program": "VASP 6.6.1, with our DFT code for the band edges and the permittivity, and pydefect 0.10.1 for the correction", "known_error": "Hydrogen's levels were 0.07 eV from measured ones on average in eight semiconductors, though in wide gaps it came out deep where a shallow state is also seen; formation energies were 0.5 eV off for Schottky and Frenkel pairs, nearly all in halides, and a like calculation of neutral oxygen vacancies was 0.8 eV off."}, "notes": ["Charges from +1 to −1 were calculated, in a supercell of 96 atoms whose images lie 9.8 Å apart. There, at one mean-value k-point, away from Γ, VASP relaxed eleven defect structures with PBEsol, and then, with r²SCAN, the best at each charge that the defect held. A relaxation stops, often at its first step in the second functional, once it is predicted to gain under 4 meV more in the first or 8 meV in the second, and that gain is counted. One that runs out of steps may have up to 50 meV left. The size correction (after Kumagai and Oba) uses a static permittivity of 8.7 to 9.5 by axis.", "Only its likeliest places were calculated, so a lower one may have been missed. Only the nearest neighbours are listed, so longer bonds may be left out. HSE06 often makes so wide a gap too narrow, by a few tenths of an eV or, in the widest, by over 2 eV, so levels may lie further from one edge or both than is given, and one just inside the true gap may be missed. The edges' error also passes into the formation energies of charged states, and of those with a shallow or localised carrier.", "The remaining notes are on the crystal's structure and ground state.", "The gap in r²SCAN is typically 20 to 30% too narrow, by our tests."], "values": {"host_band_gap_eV": 7.64, "stable_charges": [1, -1], "transition_levels": [{"charges": "+1/-1", "above_valence_band_eV": 4.78, "below_conduction_band_eV": 2.86}], "formation_energy_with_fermi_level_at_valence_band_top_eV": {"+1": -2.09, "0": 3.64, "-1": 7.46}, "formation_energy_with_fermi_level_in_mid_gap_eV": 1.73, "growth_for_these_energies": {"favours_the_defect": "most", "chemical_potentials_from_elements_at_0_K_eV": {"H": -0.71}, "in_equilibrium_with": ["H₂ gas at 1000 K and 1 bar"]}}, "structure": {"cell": {"a": 11.648, "b": 4.918, "c": 4.675}, "sites": [["Ba", "2a", 0, 0.2027, 0], ["Be", "4b", 0.2491, 0.8308, 0.007], ["Si", "4b", 0.1285, 0.675, 0.5209], ["O", "2a", 0, 0.7751, 0.4093], ["O", "4b", 0.133, 0.7302, 0.8603], ["O", "4b", 0.1394, 0.3553, 0.4522], ["O", "4b", 0.2231, 0.8663, 0.3579]], "relaxed_in": "r²SCAN", "starting_structure": "a measured one from the Crystallography Open Database"}, "ground_state": {"method": "r²SCAN", "program": "our DFT code", "energy_above_hull_meV_per_atom": 0, "magnetic_order": "none"}, "notes_on_the_results": {"notes": ["Aligned by the mean electrostatic potential, HSE06's valence-band top lies 0.85 eV below r²SCAN's, and its conduction-band bottom 0.18 eV above r²SCAN's, whose gap is 6.60 eV with the supercell's settings. Unless it is said below, a deep level stays put while those edges move, so its depth changes by that edge's shift.", "The level (+1/−1) takes more than one electron at once (negative U), and there the charge 0 lies 0.96 eV higher.", "At a charge of +1, it has 1 O at 0.98 Å. At a charge of −1, it has 1 Si at 1.54 Å.", "H₂ is taken as no richer than at 1000 K and 1 bar, and all else is at 0 K. Steam and hydrogen's other gaseous compounds are counted only as solids at 0 K, so in a crystal that hydrogen reduces easily the true formation energy is higher. With the Fermi level less than 2.09 eV above the valence-band top, or less than 0.18 eV below the conduction-band bottom, its energy is below zero, so it would form until it had pushed the Fermi level back."]}, "run_times": {"this_property": ["Our DFT code, r²SCAN single point (24 atoms, 32 k-points): 13 s on 4 vCPUs (AMD EPYC).", "Our DFT code, HSE06 single point with band energies (24 atoms, 18 k-points, bands at 2 k-points): 61 s on 16 vCPUs (AMD EPYC).", "Our DFT code, r²SCAN single point with band energies (24 atoms, 72 k-points, bands at 4 k-points): 24 s on 4 vCPUs (AMD EPYC).", "Our DFT code, r²SCAN DFPT Γ-point phonons, permittivity and Born charges with their ground state (24 atoms, 32 k-points, further k-points of its own for the field's response): 42 s on 16 vCPUs (AMD EPYC).", "pydefect, finite-size charge corrections, 11 runs: 2 to 3 s each on 4 vCPUs, summing to 30 s.", "Its runs, timed or not, include those on the perfect crystal, and any on an element, but not those behind its hull of competing phases."]}}